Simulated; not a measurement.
{"formula": "HoIr", "space_group": "Pm-3m", "property": "relaxed structure and ground state", "method": {"name": "vdW-DF-cx", "program": "VASP 6.6.1", "in_general": "The crystal is relaxed with density functional theory in VASP, a plane-wave PAW code, using vdW-DF-cx, a nonlocal van der Waals functional, with spin. DFT starts from a learned potential's guess (PET-MAD or PET-OMat) where that lies near the starting structure, and from the starting structure too where the guess goes far. A few collinear magnetic orders are tried wherever a moment survives, and the relaxation keeps the starting symmetry unless such an order lowers it. All this is at 0 K, for perfectly ordered crystals, without zero-point energy, spin–orbit coupling or a Hubbard U. VASP gives the energies, forces and stresses, and our own optimiser moves the atoms and the cell, with the stress corrected for the finite cutoff.", "caveats": ["Holding 4f in the core can leave false steps in formation energy against La and Lu, which keep it in the valence. We haven't measured them in vdW-DF-cx. A frozen 4f shell overstates the lanthanides' contraction. In our r²SCAN tests against measured cells, insulators' volumes were typically 2% too large with Pr or Nd and 1 to 2% too small with Dy to Tm, against 0.5% too large with Y, La or Lu.", "Our PAW files hold the 4f electrons of Ho in the core, as those of a trivalent ion, so its 4f moments and levels are left out unless a method treats that shell by name."]}, "notes": ["Ho is calculated as trivalent, with its 4f electrons held in the core, so their moment and levels are left out.", "Holding 4f in the core can leave false steps in formation energy against La and Lu, which keep it in the valence. We haven't measured them in vdW-DF-cx. A frozen 4f shell overstates the lanthanides' contraction. In our r²SCAN tests against measured cells, insulators' volumes were typically 2% too large with Pr or Nd and 1 to 2% too small with Dy to Tm, against 0.5% too large with Y, La or Lu."], "values": {"volume_Å3_per_atom": 19.08, "density_g_per_cm3": 15.54, "formation_energy_eV_per_atom": -0.867, "band_gap_eV": 0.0, "magnetic_order_without_4f_moments": "none"}, "structure": {"cell": {"a": 3.367}, "sites": [["Ho", "1a", 0, 0, 0], ["Ir", "1b", 0.5, 0.5, 0.5]], "relaxed_in": "vdW-DF-cx", "starting_structure": "a measured one from the Crystallography Open Database", "before_relaxation": {"space_group": "Pm-3m", "cell": {"a": 3.383}, "sites": [["Ho", "1a", 0, 0, 0], ["Ir", "1b", 0.5, 0.5, 0.5]]}}, "measured": ["Measured at an unlisted temperature: a = 3.383 Å (Acta Crystallographica 18, 837, 1965; COD 2310186). The relaxed volume is 1.4% smaller."], "notes_on_the_results": {"notes": ["Relaxed HoIr: space group Pm-3m, 2 atoms in the primitive cell, 19.08 Å³ per atom, 15.54 g/cm³", "Neighbours: Ho has 8 Ir at 2.92 Å and 6 Ho at 3.37 Å. Ir has 8 Ho at 2.92 Å and 6 Ir at 3.37 Å.", "Formation energy: −0.867 eV per atom, from hcp Ho (space group P6_3/mmc) and fcc Ir (space group Fm-3m).", "Magnetism: no moments. No lower state came from starting with parallel or opposed spins. The first, coarse run had moments, which died in the relaxation. Ho's 4f moment is left out, since its 4f electrons are held in the core.", "Band gap (vdW-DF-cx): none, so it is a metal. The density of states at the Fermi level, averaged over about 0.1 eV, is 0.42 per eV per atom."]}, "run_times": {"this_calculation": ["VASP, vdW-DF-cx single point, 8 runs (light settings): from 8 s (2 atoms, 11×11×11 k-mesh) to 80 s (4 atoms, 512 k-points, spin-polarised) on 16 vCPUs, summing to 3.7 min.", "The learned potential PET-OMat, finite-difference Hessian to precondition DFT's relaxation, 3 runs (2 atoms): 8 to 10 s each on 4 vCPUs (AMD EPYC), summing to 27 s.", "VASP, vdW-DF-cx relaxation, 3 runs (2 atoms, 3 steps): from 37 s (2,916 k-points) to 63 s (1,372 k-points, spin-polarised) on 16 vCPUs, summing to 2.6 min.", "VASP, vdW-DF-cx single point with band energies (2 atoms, 1,024 k-points, bands at 118 k-points): 17 s on 16 vCPUs (Intel Xeon).", "Together these used 1.8 vCPU-hours."]}}